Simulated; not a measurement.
{"formula": "Ba2TlPb", "space_group": "P2_1/m", "property": "orbital make-up of the electronic states", "method": {"name": "r²SCAN, with Löwdin's projections of the states", "program": "our DFT code", "known_error": "In our tests on 61 crystals, our DFT code and VASP agreed within 0.05 eV on a centre and 1 point on a share nine times in ten, but another choice of orbitals often changes a share by 10 to 60% of itself, and typically moves a centre by 0.1 eV, or by 0.3 for an early metal's d and 0.7 for a metal's p."}, "notes": ["Our DFT code projects the states on free atoms' orbitals, made orthogonal by Löwdin's method, and our own script averages over energy, so counts and shares are approximate.", "A shell's centre is the mean energy of the middle 80% of its filled states, over all its element's atoms, and its marks are the means around their 10% and 90% points. Its count includes its share of the bonds, so a formally empty shell has one too.", "Energies are from the valence-band top, and states are counted down to −17 eV. A shell may have gaps between its marks, so its centre is a mean and needn't be a level. Weight in a distant band can pull a mark far out, and the centre too.", "The shares of the highest filled and the lowest empty state are means over any states that are degenerate with them. Those within 0.3 eV can differ, since a flatter band nearby can outweigh that state.", "The rest of the states lies in shells that aren't named, such as most elements' outer s, or in no orbital, as between the atoms. Most metals' empty p shells aren't projected on, so their neighbours' counts and shares take in part of that weight.", "The empty d shell of Ba is projected on for the shares, and not for the counts.", "The d shell of Ba is wide enough to take in part of the neighbours' states, so its weight in the filled states can be too high.", "These states are calculated without spin–orbit coupling, which would split Ba 5p, Pb 6p and Tl 6p, and could mix or swap the make-up of the band edges.", "The remaining notes are on the crystal's structure and ground state.", "The ground state's two gaps alone don't show whether spin–orbit coupling has inverted the bands.", "Without spin–orbit coupling, the gap in r²SCAN of a compound of Pb, Bi or Po can be far wider than the real one, as it is in PbTe and Bi₂Te₃.", "r²SCAN can choose the wrong magnetic order, or give one to a crystal that really has none."], "caution": "The crystal's structure or ground state is in some doubt; see the notes after the results.", "structure": {"cell": {"a": 7.019, "b": 4.935, "c": 10.164, "beta": 108.02}, "sites": [["Ba", "2e", 0.1994, 0.25, 0.431], ["Ba", "2e", 0.7064, 0.25, 0.9329], ["Tl", "2e", 0.6304, 0.25, 0.2893], ["Pb", "2e", 0.1407, 0.25, 0.7863]], "relaxed_in": "r²SCAN", "starting_structure": "a calculated one from the Alexandria database"}, "values": {"filled_shells": {"Ba 5p": {"electrons_per_atom": 6.0, "centre_eV": -14.11, "lower_mark_eV": -14.3, "upper_mark_eV": -14.0}, "Tl 6s": {"electrons_per_atom": 1.7, "centre_eV": -6.08, "lower_mark_eV": -8.1, "upper_mark_eV": -4.4}, "Tl 6p": {"electrons_per_atom": 2.6, "centre_eV": -1.15, "lower_mark_eV": -6.7, "upper_mark_eV": -0.2}, "Pb 6s": {"electrons_per_atom": 1.7, "centre_eV": -7.95, "lower_mark_eV": -8.8, "upper_mark_eV": -5.6}, "Pb 6p": {"electrons_per_atom": 3.6, "centre_eV": -1.01, "lower_mark_eV": -4.2, "upper_mark_eV": -0.4}}, "shares_within_0.3_eV_of_the_valence_band_top_percent": {"Ba 5d": 36, "Tl 6p": 35, "Pb 6p": 24, "Tl 6s": 1, "the rest": 5}, "shares_within_0.3_eV_of_the_conduction_band_bottom_percent": {"Ba 5d": 46, "Tl 6p": 37, "Pb 6p": 7, "Tl 6s": 1, "Pb 6s": 1, "the rest": 8}, "shares_of_the_highest_filled_state_percent": {"Pb 6p": 38, "Tl 6p": 35, "Ba 5d": 19, "the rest": 8}, "shares_of_the_lowest_empty_state_percent": {"Tl 6p": 29, "Ba 5d": 24, "Pb 6s": 9, "Pb 6p": 7, "Tl 6s": 7, "the rest": 24}}, "ground_state": {"method": "r²SCAN", "program": "our DFT code", "energy_above_hull_meV_per_atom": 0, "magnetic_order": "antiferromagnetic"}, "notes_on_the_results": {"notes": ["The highest energy at which Ba 5p holds most of the states is −13.92 eV, and the next band begins 2.25 eV above that.", "The remaining notes are on the crystal's structure and ground state.", "Learned potentials relaxed some other structures of this formula and put them higher, and DFT didn't calculate them, so one may still be lower."]}, "run_times": {"this_property": ["Our DFT code, r²SCAN single point with density of states, 2 runs (8 atoms, 90 k-points, 594-point k-mesh for the density of states, spin-polarised): 68 s to 3.1 min each on 16 vCPUs.", "Of these, the runs added for the analysis of the shells (methods run: r²SCAN) used 18 vCPU-minutes.", "Of these, the runs added for the analysis of the band edges (methods run: r²SCAN) used 50 vCPU-minutes.", "A calculation may also rest on runs that weren't added for it."]}}